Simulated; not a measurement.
{"formula": "ZrRuSb", "space_group": "F-43m", "property": "pair of antisites", "of": {"defect": "Sb and Zr on each other's sites", "charge": 0}, "method": {"name": "r²SCAN supercell, relaxed in a fixed cell", "program": "dft", "known_error": "It wasn't checked against measurement; in our tests larger cells changed it by up to 0.52 eV, and may change it by more where the two atoms aren't neighbours or leave their sites."}, "notes": ["Two nearby atoms of unlike elements, from among Ru, Sb and Zr, were exchanged in a supercell of 48 atoms that repeats every 10.9 Å, and all atoms were relaxed in the fixed cell.", "The values leave out spin–orbit coupling."], "values": {"energy_to_exchange_two_nearby_atoms_eV": 1.0}, "structure": {"cell": {"a": 6.314}, "sites": [["Zr", "4a", 0, 0, 0], ["Ru", "4c", 0.25, 0.25, 0.25], ["Sb", "4b", 0.5, 0.5, 0.5]], "relaxed_in": "r²SCAN", "starting_structure": "a calculated one from the Materials Project"}, "ground_state": {"method": "r²SCAN", "program": "dft", "energy_above_hull_meV_per_atom": 60, "magnetic_order": "none"}, "notes_on_the_results": {"notes": ["The cheapest pair that stays exchanged is Sb–Zr (3.16 Å), whose exchange takes 1.00 eV.", "The mean distance to the atoms that were nearest to each site goes from 2.73 to 2.62 Å with Zr on Sb's site (4 Ru) and from 2.73 to 2.66 Å with Sb on Zr's site (4 Ru).", "A learned potential (PET-OMat) gave DFT its first guesses, and found no other low minimum by pushing the atoms around this pair, leaving aside any in which it goes back. Also relaxed: Ru–Sb (2.73 Å), 0.71 eV higher. That comparison is only on the relaxation's coarser k-points. Ru–Zr (2.73 Å) and Ru–Zr (5.24 Å) don't count, since on relaxing one of the two atoms goes back to its own site, or to another site of its element, or a like atom takes the site that it left."]}, "run_times": {"this_property": ["The learned potential PET-OMat, relaxations of a supercell with an antisite pair, 2 runs (48 atoms): 22 s (3 defect positions) and 36 s (1 defect position) on 16 vCPUs.", "r²SCAN relaxation in a fixed cell, 6 runs (48 atoms, 3×3×3 k-mesh): from 44 s (7 steps) to 13 min (spin-polarised, 17 steps) on 16 vCPUs (Intel Xeon), summing to 29 min.", "r²SCAN single point, 8 runs (48 atoms): from 44 s (3×3×3 k-mesh, spin-polarised) to 2.1 min (6×6×6 k-mesh) on 16 vCPUs, summing to 12 min.", "r²SCAN single point, 2 runs (3 atoms): 6 s (432 k-points) and 13 s (3,456 k-points) on 4 vCPUs (Intel Xeon).", "Together these used 11 vCPU-hours.", "Its runs, timed or not, include those on the perfect crystal."]}}